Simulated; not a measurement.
{"formula": "NH4Al(CO3)(OH)2", "space_group": "Pnma", "property": "dielectric response", "method": {"name": "r²SCAN perturbation theory for the field, and r²SCAN+rVV10 finite displacements for the vibrations, at 0 K", "program": "dft"}, "notes": ["Harmonic stretches of bonds to H lie several per cent above the real ones.", "Any group that turns in the real crystal, and would add to the static permittivity, is held here in one orientation.", "The indices and the reflectance, at normal incidence, hold well below the gap and above the vibrations, and the polarisability is by Clausius and Mossotti's relation. A single permittivity is a mean over directions, and the single index and the reflectance follow from the mean electronic permittivity. The principal indices are listed lowest first, and the birefringence is their spread.", "Tensors have x along a and y in the plane of a and b, and a Born tensor is that of the atom at its site's listed position, with a row for each direction of the field. An element's sites are numbered in the structure's order.", "The listed frequencies are harmonic, at Γ and transverse, with each degenerate set given once. Stability away from Γ wasn't calculated.", "The remaining notes are on the crystal's structure and ground state.", "The gap in r²SCAN+rVV10 is typically 20 to 30% too narrow, by our tests."], "caution": "Some of these results are doubtful; see the notes after them.", "values": {"static_permittivity": 5.57, "electronic_permittivity": 2.46, "ionic_permittivity": 3.11, "refractive_index": 1.57, "principal_refractive_indices": [1.496, 1.583, 1.626], "birefringence": 0.131, "reflectance_below_the_gap": 0.049, "electronic_polarisability_Å3_per_formula_unit": 8.58, "static_permittivity_tensor": [[5.48, 0, 0], [0, 5.82, 0], [0, 0, 5.41]], "electronic_permittivity_tensor": [[2.51, 0, 0], [0, 2.24, 0], [0, 0, 2.65]], "born_charges_e": [{"site": "N", "mean": -0.85, "tensor": [[-0.86, 0, 0.06], [0, -0.79, 0], [-0.1, 0, -0.91]]}, {"site": "H1", "mean": 0.55, "tensor": [[1.06, 0, 0.22], [0, 0.25, 0], [0.33, 0, 0.34]]}, {"site": "H2", "mean": 0.51, "tensor": [[0.66, 0, -0.41], [0, 0.23, 0], [-0.33, 0, 0.64]]}, {"site": "H3", "mean": 0.55, "tensor": [[0.23, 0.03, -0.03], [0.05, 0.74, -0.45], [-0.03, -0.43, 0.68]]}, {"site": "H4", "mean": 0.59, "tensor": [[0.41, 0, 0.01], [0.02, 0.65, 0.29], [0.03, 0.37, 0.72]]}, {"site": "Al", "mean": 2.97, "tensor": [[3.16, 0, 0.57], [0, 2.63, 0], [0.05, 0, 3.11]]}, {"site": "C", "mean": 2.17, "tensor": [[2.88, 0, -0.23], [0, 0.29, 0], [0.07, 0, 3.32]]}, {"site": "O1", "mean": -1.53, "tensor": [[-2.05, 0, 0.57], [0, -0.64, 0], [0.52, 0, -1.9]]}, {"site": "O2", "mean": -1.56, "tensor": [[-1.28, 0, 0.18], [0, -0.85, 0], [0.18, 0, -2.54]]}, {"site": "O3", "mean": -1.46, "tensor": [[-1.84, 0, -0.62], [0, -0.66, 0], [-0.73, 0, -1.88]]}, {"site": "O4", "mean": -1.54, "tensor": [[-1.51, 0.02, 0.01], [0, -1.62, -0.01], [-0.02, 0.11, -1.49]]}], "infrared_active_frequencies_cm-1": [147, 168, 183, 185, 200, 207, 225, 260, 278, 287, 310, 320, 330, 334, 350, 409, 411, 416, 449, 458, 468, 482, 502, 504, 505, 525, 572, 642, 643, 733, 740, 760, 773, 793, 845, 873, 878, 986, 1003, 1011, 1113, 1114, 1409, 1413, 1442, 1452, 1472, 1528, 1532, 1538, 1628, 1739, 1765, 1773, 3134, 3146, 3151, 3153, 3158, 3265, 3279, 3530, 3556, 3589], "permittivity_that_each_adds": [0.02, 0.66, 0.0, 0.03, 0.01, 0.05, 0.28, 0.22, 0.03, 0.01, 0.16, 0.01, 0.14, 0.02, 0.02, 0.02, 0.0, 0.02, 0.06, 0.03, 0.02, 0.18, 0.04, 0.27, 0.01, 0.12, 0.0, 0.11, 0.0, 0.0, 0.01, 0.0, 0.0, 0.03, 0.03, 0.03, 0.0, 0.0, 0.11, 0.0, 0.0, 0.01, 0.0, 0.06, 0.03, 0.01, 0.01, 0.01, 0.05, 0.04, 0.0, 0.0, 0.0, 0.0, 0.02, 0.01, 0.0, 0.02, 0.01, 0.01, 0.01, 0.01, 0.02, 0.0], "other_optical_frequencies_cm-1": [40, 63, 91, 111, 136, 140, 142, 153, 155, 165, 166, 167, 189, 204, 204, 205, 209, 214, 256, 280, 292, 299, 311, 313, 315, 320, 330, 335, 338, 349, 393, 394, 412, 413, 415, 452, 459, 470, 471, 473, 496, 504, 506, 508, 508, 514, 536, 538, 567, 578, 643, 645, 730, 734, 762, 766, 776, 783, 784, 844, 848, 850, 852, 861, 986, 996, 996, 1004, 1012, 1112, 1117, 1414, 1415, 1444, 1445, 1473, 1482, 1483, 1506, 1524, 1554, 1566, 1739, 1743, 1744, 1752, 1765, 3125, 3125, 3134, 3146, 3147, 3149, 3170, 3260, 3262, 3522, 3522, 3530, 3561, 3570], "highest_polar_longitudinal_frequency_cm-1": 3593}, "structure": {"cell": {"a": 5.7, "b": 6.488, "c": 11.863}, "sites": [["N", "4c", 0.2324, 0.25, 0.1041], ["H", "4c", 0.0561, 0.25, 0.0833], ["H", "4c", 0.334, 0.25, 0.0323], ["H", "8d", 0.2334, 0.6225, 0.6541], ["H", "8d", 0.2384, 0.5279, 0.8338], ["Al", "4c", 0.484, 0.25, 0.7504], ["C", "4c", 0.2375, 0.25, 0.5387], ["O", "4c", 0.0373, 0.25, 0.5911], ["O", "4c", 0.2424, 0.25, 0.4317], ["O", "4c", 0.4313, 0.25, 0.5945], ["O", "8d", 0.2337, 0.058, 0.7664]], "relaxed_in": "r²SCAN+rVV10", "starting_structure": "a calculated one from the Materials Cloud three-dimensional crystals database, as copied in the data set Massive Atomic Diversity"}, "ground_state": {"method": "r²SCAN+rVV10", "program": "dft", "energy_above_hull_meV_per_atom": 0, "magnetic_order": "none"}, "notes_on_the_results": {"notes": ["Of the 3.11 that the ions add to the mean permittivity, 0.66 comes from the vibration at 168 cm⁻¹ (kinetic energy 61% O and 18% N), 0.28 from that at 225 cm⁻¹ (59% N, 19% H and 15% O) and 0.27 from that at 504 cm⁻¹ (50% Al and 46% O). The polar vibrations' mean frequency, weighted by what each adds and taken over inverse squares, is 269 cm⁻¹.", "The lowest optical vibration's kinetic energy is 58% O, 26% Al and 10% N, and the highest one's 94% H.", "The lowest vibration at Γ, at 40 cm⁻¹, is too near zero to tell whether the crystal would distort.", "The structure's symmetry forbids piezoelectricity."], "on_the_method": {"known_error": "In our tests against measurements, in r²SCAN, electronic permittivities of main-group and closed-shell compounds were typically 4% too high (65 crystals), and static ones under 20 were 4% off (85, mostly measured at room temperature), but no tested crystal was molecular or hydrogen-bonded."}}, "run_times": {"this_property": ["r²SCAN+rVV10 finite-difference Γ-point phonons with their ground state (56 atoms, 24 k-points): 2.9 min on 16 vCPUs (AMD EPYC).", "r²SCAN DFPT permittivity and Born charges with their ground state (56 atoms, 24 k-points, further k-points of its own for the field's response): 18 s on 16 vCPUs (AMD EPYC).", "Together these used 51 vCPU-minutes."]}}